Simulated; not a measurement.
{"solid": "Hf5Si4", "about": "A crystal that was calculated as a possible film or rival in conductors' atomic layer deposition. It may be unstable, or no solid at these temperatures. It was relaxed from a database's structure, with no shaking. No other forms were searched, so this needn't be the lowest or the usual one.", "method": "Plane-wave PAW DFT, with no Hubbard U or spin–orbit coupling. rev-vdW-DF2 made the structures, and the other functionals are single points on those. Each energy had a search for lower electronic states, and is extrapolated to no smearing. optB88-vdW is close kin to rev-vdW-DF2, so their agreement shows little, and RPBE has no dispersion, which leaves layered and molecular crystals strained or unbound. Every functional's thermal terms come from rev-vdW-DF2's harmonic phonons (by phonopy), at a fixed volume, with no electronic, magnetic or configurational entropy. Melting, sublimation and other changes of phase are ignored.", "lab_check": "Against 26 measured enthalpies of formation of silicides and aluminides, the mean absolute error was 0.032 eV an atom (5.9% of the mean size) in rev-vdW-DF2, 0.046 (8.6%) in r²SCAN+rVV10, 0.049 (9.1%) in optB88-vdW and 0.026 (4.8%) in RPBE. In rev-vdW-DF2, 226 differences between them of over 0.1 eV an atom (0.29 on average) were 15% off, and 100% had the right sign. So rev-vdW-DF2 met our pass mark (0.07 eV an atom and 15%, with differences under 50% off and 85% right in sign). Other solids weren't checked.", "formation_in_eV_an_atom": {"from": "solid Hf and solid Si", "static_energy": {"rev-vdW-DF2": -0.787, "r²SCAN+rVV10": -0.866, "optB88-vdW": -0.726, "RPBE": -0.773}, "agreement_on_that": "The methods agree on the sign, and range over 0.14 eV an atom, or 18% of their mean.", "enthalpy_at_298_K": {"rev-vdW-DF2": -0.788, "r²SCAN+rVV10": -0.867, "optB88-vdW": -0.727, "RPBE": -0.774}, "free_energy_at_200_°C": {"rev-vdW-DF2": -0.773, "r²SCAN+rVV10": -0.852, "optB88-vdW": -0.712, "RPBE": -0.759}, "free_energy_at_300_°C": {"rev-vdW-DF2": -0.769, "r²SCAN+rVV10": -0.849, "optB88-vdW": -0.709, "RPBE": -0.756}, "free_energy_at_400_°C": {"rev-vdW-DF2": -0.766, "r²SCAN+rVV10": -0.846, "optB88-vdW": -0.706, "RPBE": -0.753}}, "in_rev-vdW-DF2": {"space_group": "P4_12_12 (92)", "volume_in_Å³_an_atom": 17.69, "shortest_distances_in_Å": {"Hf–Hf": 3.02, "Hf–Si": 2.599, "Si–Si": 2.519}, "structure": {"cell": {"a_Å": 7.046, "b_Å": 7.046, "c_Å": 12.83, "alpha": 90.0, "beta": 90.0, "gamma": 90.0}, "fractional_positions": "Hf 0.5009 0.6474 0.6264; Hf 0.0009 0.8526 0.1236; Hf 0.1474 0.9991 0.3764; Hf 0.8526 0.0009 0.8764; Hf 0.4991 0.3526 0.1264; Hf 0.6474 0.5009 0.3736; Hf 0.3526 0.4991 0.8736; Hf 0.9991 0.1474 0.6236; Hf 0.6540 0.0021 0.2825; Hf 0.3460 0.9979 0.7825; Hf 0.0021 0.6540 0.7175; Hf 0.5021 0.8460 0.0325; Hf 0.4979 0.1540 0.5325; Hf 0.8460 0.5021 0.9675; Hf 0.1540 0.4979 0.4675; Hf 0.9979 0.3460 0.2175; Hf 0.8262 0.8262 0.5000; Hf 0.6738 0.3262 0.7500; Hf 0.3262 0.6738 0.2500; Hf 0.1738 0.1738 0.0000; Si 0.6453 0.7043 0.8237; Si 0.3547 0.2957 0.3237; Si 0.7043 0.6453 0.1763; Si 0.2043 0.8547 0.5737; Si 0.7957 0.1453 0.0737; Si 0.8547 0.2043 0.4263; Si 0.1453 0.7957 0.9263; Si 0.2957 0.3547 0.6763; Si 0.6970 0.9538 0.6860; Si 0.3030 0.0462 0.1860; Si 0.9538 0.6970 0.3140; Si 0.4538 0.8030 0.4360; Si 0.5462 0.1970 0.9360; Si 0.8030 0.4538 0.5640; Si 0.1970 0.5462 0.0640; Si 0.0462 0.3030 0.8140"}, "phonons": {"atoms_in_the_supercell": 72, "highest_in_cm⁻¹_with_no_LO–TO_splitting": 401, "zero_point_energy_in_eV_an_atom": 0.039, "entropy_at_298_K_in_J/K_a_mole_of_formula_units": 271.2}}, "run_times": ["rev-vdW-DF2 relaxation of a crystal (36 atoms): 59 s on 16 vCPUs (AMD EPYC).", "rev-vdW-DF2 single point, with a search for lower electronic states (36 atoms): 156 s on 16 vCPUs (Intel Xeon).", "r²SCAN+rVV10 single point, with a search for lower electronic states (36 atoms): 332 s on 16 vCPUs (Intel Xeon).", "optB88-vdW single point, with a search for lower electronic states (36 atoms): 180 s on 16 vCPUs (Intel Xeon).", "RPBE single point, with a search for lower electronic states (36 atoms): 77 s on 16 vCPUs (AMD EPYC).", "rev-vdW-DF2 forces for phonopy's finite displacements, in the DFT code (72 atoms): 4,574 s on 16 vCPUs (Intel Xeon)."]}